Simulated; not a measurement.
{"formula": "Ti2PdGe2", "space_group": "P4/mbm", "property": "relaxed structure and formation energy", "method": {"name": "r²SCAN", "program": "dft", "known_error": "On alloys and other crystals with few anions or none in our tests, it missed measured formation enthalpies by 0.05 eV per atom and volumes by 1.5% on average. Its competing phases and elements may have used any of our builds. Put on one zero, their energies agreed within 0.13 meV per atom in nine of ten, but about one magnetic run in fifty ended in another state."}, "notes": ["A learned potential took the relaxation's first steps, and DFT finished it. No distortion of lower symmetry was looked for, except any that an order of spins or orbitals brings, so the crystal may be unstable against one.", "The hull is built from a list of measured and predicted phases of these elements, in the same method. Most of those were relaxed by a learned potential and then loosely by DFT, which in a few left the potential's cell as it was.", "In our tests the cohesive energies of 22 transition metals missed by 0.4 eV per atom on average, and a compound carries its elements' errors in proportion.", "The states at the Fermi level are averaged over about 0.1 eV.", "The formation energy is relative to ω-Ti (lower in r²SCAN than its usual form), fcc Pd (ferromagnetic in r²SCAN, unlike the real metal; the moments lower that metal by about 10 meV per Pd atom) and diamond Ge.", "Our list of phases has no other structure of this formula, so none was compared."], "structure": {"cell": {"a": 6.445, "c": 3.783}, "sites": [["Ti", "4g", 0.17, 0.67, 0], ["Pd", "2b", 0, 0, 0.5], ["Ge", "4h", 0.3657, 0.8657, 0.5]], "relaxed_in": "r²SCAN", "before_relaxation": {"source": "a calculated one from the Alexandria database", "space_group": "P4/mbm", "cell": {"a": 6.489, "c": 3.802}, "sites": [["Ti", "4g", 0.1693, 0.6693, 0], ["Pd", "2b", 0, 0, 0.5], ["Ge", "4h", 0.3652, 0.8652, 0.5]]}}, "values": {"formation_energy_eV_per_atom": -0.628, "energy_above_hull_meV_per_atom": 78, "cohesive_energy_eV_per_atom": 4.87, "band_gap_eV": 0.0, "states_at_fermi_level_per_eV_per_atom": 0.64, "unenhanced_sommerfeld_coefficient_mJ_per_K2_per_mol_of_atoms": 1.51, "density_g_per_cm3": 7.34, "volume_Å3_per_atom": 15.71, "magnetic_order": "none", "dimensions_of_bonding": 3, "is_polar": false, "nearest_neighbours_Å": {"Ge–Ge": 2.45, "Pd–Ge": 2.51, "Ti–Ge": 2.6}, "neighbours": {"Ti": "6 Ge (2 at 2.60 and 4 at 2.73 Å), 4 Pd at 3.05 Å and 5 Ti (1 at 3.10 and 4 at 3.38 Å)", "Pd": "4 Ge at 2.51 Å and 8 Ti at 3.05 Å [distorted cuboctahedron]", "Ge": "1 Ge at 2.45 Å, 2 Pd at 2.51 Å and 6 Ti (2 at 2.60 and 4 at 2.73 Å)"}, "shortest_distances_of_other_pairs_Å": {"Pd–Pd": 3.78}, "lowest_mixture_of_other_formulas": [{"formula": "TiPdGe", "space_group": "Pnma", "share_of_atoms": 0.6, "formation_energy_eV_per_atom": -0.735, "structure_is_from": "the Materials Project"}, {"formula": "Ti5Ge4", "space_group": "Pnma", "share_of_atoms": 0.36, "formation_energy_eV_per_atom": -0.737, "structure_is_from": "the Materials Project"}, {"formula": "Ge", "share_of_atoms": 0.04}], "energy_above_that_mixture_meV_per_atom": 78}, "notes_on_the_results": {"notes": ["No lower state came from starting with parallel or opposed spins."]}, "run_times": {"relaxation_and_ground_state": ["The learned potential PET-MAD, first guess at the structure, which DFT may not use (10 atoms): 25 s on 4 vCPUs (Intel Xeon).", "r²SCAN single point, 10 runs: from 8 s (10 atoms, 192 k-points, light settings) to 41 s (20 atoms, 96 k-points, spin-polarised, light settings) on 4 vCPUs (Intel Xeon), summing to 4.3 min.", "r²SCAN single point (20 atoms, 96 k-points, spin-polarised, light settings): 21 s on 16 vCPUs (Intel Xeon).", "r²SCAN relaxation (10 atoms, 224 k-points, 6 steps): 28 s on 4 vCPUs (Intel Xeon).", "r²SCAN single point with band energies (10 atoms, 252 k-points, bands at 148 k-points): 17 s on 16 vCPUs (Intel Xeon).", "Together these used 31 vCPU-minutes."]}}